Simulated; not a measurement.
{"formula": "Ti5Si3", "space_group": "P6_3/mcm", "property": "the elastic constants, and the bulk, shear and Young's moduli", "method": {"name": "small strains, starting from the crystal as relaxed in LDA", "program": "our DFT code", "run_in": "LDA", "as_run": ["Our DFT code strained the relaxed crystal, in LDA."], "in_general": "The cell is strained slightly along each independent direction, its atoms are relaxed, and the elastic constants are read from the stresses, in the ground state's own method and magnetic order. The moduli are Hill's means for a dense polycrystal at 0 K. They say how a perfect crystal gives at first, and nothing of when it yields or breaks. Our DFT code, VASP or ABINIT gives the forces and stresses, and our own scripts fit the constants to them. Outside our DFT code they also relax the atoms, and they correct VASP's stress for its cutoff."}, "notes": ["Our DFT code strained the relaxed crystal, in LDA."], "structure": {"cell": {"a": 7.346, "c": 5.017}, "sites": [["Ti", "4d", "1/3", "2/3", 0], ["Ti", "6g", 0.2493, 0, 0.25], ["Si", "6g", 0.6079, 0, 0.25]], "relaxed_in": "LDA", "starting_structure": "a measured one from the Crystallography Open Database"}, "values": {"bulk_modulus_in_GPa": 157, "shear_modulus_in_GPa": 102, "Young's_modulus_in_GPa": 252}, "notes_on_the_results": {"notes": ["Elastic constants in GPa (atoms relaxed under strains of about 2%, x along a and y in the plane of a and b): C₁₁ = 310, C₁₂ = 127, C₁₃ = 63.8, C₃₃ = 293, C₄₄ = 102.", "A polycrystal, by Hill's mean: bulk modulus 157 GPa, shear modulus 102 GPa, Young's modulus 252 GPa, Poisson's ratio 0.23."]}, "run_times": {"this_calculation": ["Our DFT code, LDA relaxation in a fixed cell for the elastic constants, 4 runs (16 atoms, 1,134 k-points): from 21 s (4 steps) to 1.8 min (5 steps) on 16 vCPUs (AMD EPYC), summing to 3.9 min."]}}